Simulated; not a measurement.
{"formula": "WCo3", "space_group": "I4/mmm", "property": "electric field gradients and quadrupole couplings", "method": {"name": "r²SCAN", "program": "dft", "known_error": "In our tests on 74 crystals, none a known magnet or with a U, 83 quadrupole couplings lay typically 10% from the measured ones, but small ones can be far off, and in four salts with nearly degenerate d orbitals Fe's Mössbauer splittings were mostly 1.6 to 3 times too large."}, "notes": ["The gradients are for atoms at rest. Vzz is the tensor's principal value of largest size. A coupling is the size of eQVzz/h, for the isotope's tabulated quadrupole moment Q (Stone, IAEA, INDC(NDS)-0833, 2021). A site's number counts its element's sites in the structure's order.", "Spin–orbit coupling is left out, which can move the gradients at and beside W. In our tests it moved some heavy elements' by next to nothing, and Bi's in Bi₂Se₃ by over half.", "We haven't compared a gradient at W with measurement, so the known error doesn't cover it.", "The gradients are those of the magnetic state, whose order, uneven filling of the orbitals or slight distortion can give a site a gradient or an asymmetry that the structure's symmetry forbids. Where it makes a site's atoms differ, the largest is given. An NQR line leaves out the hyperfine field of that order, which would split it.", "The remaining notes are on the crystal's structure and ground state.", "r²SCAN puts the magnetic metals Cr, Fe and Co too low in energy beside many of their compounds, so one that has been made can seem unstable, most of all where that element is among its competing phases.", "r²SCAN can give a metal moments that are too large, or that the real one lacks, and can choose the wrong order."], "caution": "Some of these results are doubtful; see the notes after them.", "structure": {"cell": {"a": 3.592, "c": 14.222}, "sites": [["W", "4e", 0, 0, 0.1262], ["Co", "4c", 0, 0.5, 0], ["Co", "4d", 0, 0.5, 0.25], ["Co", "4e", 0, 0, 0.3779]], "relaxed_in": "r²SCAN", "starting_structure": "a calculated one from the Alexandria database"}, "values": {"sites": {"W": {"Vzz_1e21_V_per_m2": -0.64, "asymmetry": 0.0}, "Co1": {"Vzz_1e21_V_per_m2": 1.29, "asymmetry": 0.4, "Vzz_axis": "at right angles to c", "isotope": "59Co", "quadrupole_coupling_size_MHz": 13.1, "highest_NQR_line_MHz": 2.77}, "Co2": {"Vzz_1e21_V_per_m2": 0.92, "asymmetry": 0.0, "Vzz_axis": "along c", "isotope": "59Co", "quadrupole_coupling_size_MHz": 9.33, "highest_NQR_line_MHz": 2.0}, "Co3": {"Vzz_1e21_V_per_m2": -1.77, "asymmetry": 0.0, "Vzz_axis": "along c", "isotope": "59Co", "quadrupole_coupling_size_MHz": 18.0, "highest_NQR_line_MHz": 3.86}}}, "ground_state": {"method": "r²SCAN", "program": "dft", "energy_above_hull_meV_per_atom": 140, "magnetic_order": "antiferromagnetic"}, "notes_on_the_results": {"notes": ["At Co1, a coarser mesh of k-points changes the gradient by 7%.", "By Löwdin's projections, Co1's d orbitals hold 7.90 electrons, and dxy + dx²−y² − (dxz + dyz)/2 − dz² is +0.01, with z along the axis of Vzz; Co2's d orbitals hold 7.85 electrons, and dxy + dx²−y² − (dxz + dyz)/2 − dz² is +0.06, with z along the axis of Vzz; Co3's d orbitals hold 7.79 electrons, and dxy + dx²−y² − (dxz + dyz)/2 − dz² is −0.09, with z along the axis of Vzz. These counts move charge from anions to cations, so they compare only between sites with like neighbours, and to about 0.03 electron. A positive imbalance makes Vzz more positive, but uneven p orbitals, which aren't counted, often outweigh it.", "At W, a coarser mesh of k-points may change the gradient by up to a quarter, or by 0.04 × 10²¹ V/m² where it is small.", "The remaining notes are on the crystal's structure and ground state.", "Another structure of this formula, a measured one (COD 1524836) in space group P6_3/mmc, lies 52 meV per atom below the crystal."]}, "run_times": {"this_property": ["r²SCAN single point with electric field gradients, 2 runs (16 atoms, spin-polarised): 58 s (484 k-points) and 1.7 min (972 k-points) on 16 vCPUs (AMD EPYC).", "r²SCAN single point (16 atoms, 512 k-points, spin-polarised): 85 s on 16 vCPUs (AMD EPYC).", "Together these used 65 vCPU-minutes."]}}